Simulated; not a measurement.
{"formula": "CsNpCuPo3", "space_group": "Cmcm", "property": "electric field gradients and quadrupole couplings", "method": {"name": "r²SCAN+rVV10", "program": "dft", "known_error": "In our tests on 74 crystals, none a known magnet or with a U, 83 quadrupole couplings lay typically 10% from the measured ones, but small ones can be far off, and in four salts with nearly degenerate d orbitals Fe's Mössbauer splittings were mostly 1.6 to 3 times too large."}, "notes": ["The gradients are for atoms at rest. Vzz is the tensor's principal value of largest size. A coupling is the size of eQVzz/h, for the isotope's tabulated quadrupole moment Q (Stone, IAEA, INDC(NDS)-0833, 2021). A site's number counts its element's sites in the structure's order.", "Spin–orbit coupling is left out, which can move the gradients at and beside Np and Po. In our tests it moved some heavy elements' by next to nothing, and Bi's in Bi₂Se₃ by over half.", "We haven't compared a gradient at Po1 and Po2 with measurement, so the known error doesn't cover it.", "The gradients are those of the magnetic state, whose order, uneven filling of the orbitals or slight distortion can give a site a gradient or an asymmetry that the structure's symmetry forbids. Where it makes a site's atoms differ, the largest is given. An NQR line leaves out the hyperfine field of that order, which would split it.", "The remaining notes are on the crystal's structure and ground state.", "Nearly all the compounds of Po from which the hull is built are copies of like elements' compounds, so a missing competing phase is likelier than usual.", "A partly filled 5f shell has several states in r²SCAN, and a calculation can end in one that is up to 0.1 eV per atom above the lowest, with another gap and another ranking of the magnetic orders. In our tests, r²SCAN's volumes for metals with moments on uranium, plutonium or americium ran from 6% too small to 15% too large.", "The ground state's moments on neptunium are the spins alone, without the orbital moments that spin–orbit coupling brings. The real moments on neptunium, and their order, may be quite different, and in many such metals they vanish.", "DFT can miss strong correlation in the 5f bands of neptunium, so the real states at the Fermi level may be quite different.", "r²SCAN+rVV10 can give a metal moments that are too large, or that the real one lacks, and can choose the wrong order."], "structure": {"cell": {"a": 4.436, "b": 16.849, "c": 11.814}, "sites": [["Cs", "4c", 0, 0.2577, 0.25], ["Np", "4a", 0, 0, 0], ["Cu", "4c", 0, 0.538, 0.25], ["Po", "4c", 0, 0.9426, 0.25], ["Po", "8f", 0, 0.3727, 0.559]], "relaxed_in": "r²SCAN+rVV10", "starting_structure": "a calculated one, made by putting other elements into a structure from the Materials Project or the Crystallography Open Database, with its cell estimated from like compounds, by learned potentials and a fit to DFT's volumes"}, "values": {"sites": {"Cs": {"Vzz_1e21_V_per_m2": 3.56, "asymmetry": 0.6, "isotope": "133Cs", "quadrupole_coupling_size_MHz": 0.295, "highest_NQR_line_MHz": 0.061}, "Np": {"Vzz_1e21_V_per_m2": null}, "Cu": {"Vzz_1e21_V_per_m2": 0.52, "asymmetry": 0.18, "Vzz_axis": "along a", "isotope": "63Cu", "quadrupole_coupling_size_MHz": 2.75, "highest_NQR_line_MHz": 1.38}, "Po1": {"Vzz_1e21_V_per_m2": -31.2, "asymmetry": 0.65}, "Po2": {"Vzz_1e21_V_per_m2": 34.2, "asymmetry": 0.56}}}, "ground_state": {"method": "r²SCAN+rVV10", "program": "dft", "energy_above_hull_meV_per_atom": 48, "magnetic_order": "antiferromagnetic"}, "notes_on_the_results": {"notes": ["In 10²¹ V/m², Vzz comes out as +4.17 (asymmetry 0.75) at Np. That isn't given as a value, since the f shell may be partly filled, and this calculation can't be relied on for which of its orbitals are filled.", "By Löwdin's projections, Cu's d orbitals hold 9.78 electrons, and dxy + dx²−y² − (dxz + dyz)/2 − dz² is 0.00, with z along the axis of Vzz. These counts move charge from anions to cations, so they compare only between sites with like neighbours, and to about 0.03 electron. A positive imbalance makes Vzz more positive, but uneven p orbitals, which aren't counted, often outweigh it.", "At Cs, Po1 and Po2, a coarser mesh of k-points may change the gradient by up to a quarter, or by 0.04 × 10²¹ V/m² where it is small.", "The remaining notes are on the crystal's structure and ground state.", "Two compounds that might be among its lowest competing phases, Np₅Po₃ (structure by analogy, space group P6_3/mcm, with 16 atoms in its primitive cell) and Np₂Po₃ (structure by analogy, space group I-42d, with 40 atoms in its primitive cell), went uncalculated, so the energy above the hull may be too low."]}, "run_times": {"this_property": ["r²SCAN+rVV10 single point with electric field gradients, 2 runs (24 atoms, spin-polarised): 8.3 min (96 k-points) and 8.3 min (240 k-points) on 16 vCPUs (Intel Xeon).", "r²SCAN+rVV10 single point (24 atoms, 120 k-points, spin-polarised): 3.0 min on 16 vCPUs (AMD EPYC).", "Together these used 5.3 vCPU-hours."]}}